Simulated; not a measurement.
{"formula": "Ti3Pd12Ag", "space_group": "P4/mmm", "property": "optical response and colour of a metal", "method": {"name": "r²SCAN", "program": "dft", "known_error": "In our tests on 21 metals, its reflectance near 633 nm missed the measured one by 4 percentage points in the median, but by 19 to 28 in copper, TiN and AuAl₂, and in an earlier test by 38 in VN."}, "notes": ["The spectrum is that of independent particles, without local fields or spin–orbit coupling. The free electrons' damping isn't calculated, but taken as 0.1 eV. The transitions between bands are smeared by 0.1 eV, and their lifetimes, which would smooth peaks and dips, are left out.", "A reflectance is a flat surface's at normal incidence, and the colour is that of its mirror reflection in daylight. They and ε are means over polarisations. The film is free-standing and has that mean ε, and the sunlight is AM1.5G. The sphere is far smaller than the wavelength, and a value for a range is a mean over photon energy. The dip is the lowest clear local minimum from 390 to 750 nm, and its place is only rough.", "The lowest plasmon is taken as the first energy at which ε₁ rises through zero with an ε₂ under 2, or under 5 if that zero is sharp. The strongest peak of energy loss can lie far higher. Over 8 eV ε₁ often grazes zero, so the plasmon can be many eV wide, and another zero could have counted. Its energy hasn't been tested against measurement."], "values": {"unscreened_plasma_energy_of_free_electrons_eV": 3.59, "least_unscreened_plasma_energy_over_polarisations_eV": 2.59, "polarisation_of_plasmon_and_onset": "across c", "lowest_plasmon_eV": 8.68, "interband_onset_eV": null, "reflectance_percent": {"450 nm": 63, "550 nm": 63, "633 nm": 67, "650 nm": 67}, "permittivity_at_633_nm": {"ε1": -5.9, "ε2": 41}, "dip_in_reflectance": {"wavelength_nm": 480, "reflectance_percent": 61}, "interband_ε2": {"0.5 eV": 35, "0.75 eV": 21, "1 eV": 23, "1.25 eV": 40, "1.5 eV": 51, "2 eV": 39, "3 eV": 24, "5 eV": 6.1}, "plasmonic_quality_−ε1/ε2_at_633_nm": 0.14, "colour_CIELAB": {"L*": 84, "a*": 2, "b*": 1, "C*": 3}, "sunlight_absorbed_by_an_opaque_piece_percent": 37, "daylight_through_a_10_nm_film_percent": 12, "width_of_hyperbolic_range_eV": 0.0, "absorption_of_a_small_sphere_in_water_um2_per_um3": {"400 to 700 nm": 8.9, "700 to 1350 nm": 2.3}, "mean_interband_ε2_from_800_to_2500_nm": 32}, "structure": {"cell": {"a": 3.904, "c": 15.703}, "sites": [["Ti", "1a", 0, 0, 0], ["Ti", "2g", 0, 0, 0.2526], ["Pd", "1c", 0.5, 0.5, 0], ["Pd", "1d", 0.5, 0.5, 0.5], ["Pd", "2h", 0.5, 0.5, 0.245], ["Pd", "4i", 0, 0.5, 0.1223], ["Pd", "4i", 0, 0.5, 0.3671], ["Ag", "1b", 0, 0, 0.5]], "relaxed_in": "r²SCAN", "starting_structure": "a guess, made by putting other elements into a known structure and scaling its cell"}, "ground_state": {"method": "r²SCAN", "program": "dft", "energy_above_hull_meV_per_atom": 0, "magnetic_order": "none"}, "notes_on_the_results": {"notes": ["The free electrons' plasma energy is 3.59 eV (4.0 across c and 2.6 along c). The plasmon is given for light polarised across c, where the crystal conducts best. That polarisation's ε₁ first rises through zero at 0.65 eV, but with an ε₂ of 27 that is too damped to count as a plasmon. The lowest zero that is sharp, or has little loss, is the plasmon at 8.68 eV.", "Up to 8 eV, the mean ε₂ of the transitions between bands has a local peak of 51 at 1.6 eV. For light polarised across c, the ε₂ of the transitions between bands is already over 1 at 0.3 eV, the lowest energy that is looked at, so no onset is given. A clear window, in which it stays under 1 just above the plasmon, is looked for only where the plasmon lies under 5 eV.", "The absorption of a small sphere of it in water has no strong, clear peak between 0.5 and 5 eV, but rises to 87 μm² per μm³ by 5 eV. The sphere's plasmon needs ε₁ near −3.5 and a small ε₂.", "From 0.31 eV to 0.55 eV, ε₁ is negative for one polarisation and positive for another, and that is the widest of several such stretches. But to count as hyperbolic it has to be larger in size than ε₂ in both, and no such range is 0.05 eV wide. Within that stretch it comes nearest at 0.44 eV, where ε is −50 + 42i across c and 18 + 70i along c."]}, "run_times": {"this_property": ["r²SCAN single point with independent-particle optics (16 atoms, 256 k-points, 128-point k-mesh for the optics, 285 bands, k·p interpolation between the k-points): 9.5 min on 4 vCPUs (Intel Xeon)."]}}